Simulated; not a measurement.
{"title": "HCl breaking the last Ge–Ge back bond of (*Ge)GeH₃, on Ge(111), with one H on each top Ge atom", "sort": "cleavage of the last back bond", "process": "chemical etching, by neutral molecules or atoms in a vacuum, with no ions, light or solvent", "equation": "(*Ge)GeH₃ + HCl(g) → *GeH + GeH₃Cl(g)", "notation": "A star marks an atom that is bound to the rest of the solid, a dot a dangling bond, and (g) one molecule or atom in the gas.", "surface": "Ge(111), with one H on each top Ge atom. In place of one H, a further Ge atom with H, H and H was bound to the surface.", "molecules": ["HCl, hydrogen chloride"], "series": [{"series": "A molecule breaks one of a surface atom's bonds (the proton's relay: none; the surface: Ge(111), with one H on each top Ge atom; the site: 1; the bond: to *Ge (a back bond); the atom's end groups: H₃; the atom's bonds to the solid: 1; the added atom: Ge)", "what_changes": "the etchant", "here": "HCl"}, {"series": "A molecule breaks one of a surface atom's bonds (the etchant: HCl; the proton's relay: none; the surface: Ge(111), with one H on each top Ge atom; the site: 1; the bond: to *Ge (a back bond); the atom's bonds to the solid: 1; the added atom: Ge)", "what_changes": "the atom's end groups", "here": "H₃"}], "method": {"slab": "The slab was cut from the bulk crystal, with 3 bilayers and an H-capped back. The lowest bilayer and its H are held. For this record DFT relaxed all but the 27 held atoms of the slab's 75 (Ge₅₅H₂₀), in a periodic cell of 12.00 by 12.00 Å at 120° (1.25 nm²) that is 27.5 Å high. The cell's sides and the held atoms' places were set beforehand, with our DFT code, another plane-wave PAW code.", "dft": "Plane-wave PAW DFT in VASP 6.6.1, with a cutoff of 500 eV, a 2×2 mesh of k-points shifted from Γ by 0.5 and 0.5 of a step, Gaussian smearing of 0.01 eV and a dipole correction. Each gas is one molecule in a box, at the same cutoff. The PAW datasets are VASP's Cl_h, Ge_GW, Ge_d and H_GW, whose projectors are applied in real space on slabs. Of an element's two, the one with the d shell as valence is for its atoms in the bonds that the search named, those that leave, those bound to N, O or F before the step, and a gas's. Structures were converged on r²SCAN+rVV10's own forces, to 0.045 eV/Å unless a doubt says otherwise, by our optimiser, in which a learned potential only chooses the next point. Each energy is then a single point from a fresh start, with its total moment held at a whole number. Where a closed shell on a slab had orbitals that polarise easily, or a narrow gap, a start with opposed moments was tried too, and a triplet if that won, if the gap was narrow or, in r²SCAN+rVV10, if one atom had filled and empty levels close together. A molecule with a small gap was tried at other total moments. Other methods began from r²SCAN+rVV10's moments, and on a slab kept an open shell's total. The lowest state is given, and that search can miss a lower one. The values in HSE06-D3(BJ), rev-vdW-DF2 and RPBE are such single points on r²SCAN+rVV10's structures, and not those methods' own minima or saddles. RPBE has no dispersion term, so can put a state that dispersion binds, as it does a large adsorbed molecule, far too high. Short launches in RPBE start each run, seed its spins, and print the charges of r²SCAN+rVV10's orbitals, which they then hold still. Their energies and forces, of which VASP can warn, aren't used. HSE06's exact exchange is on VASP's coarser grid (PRECFOCK = Fast), which by an estimate puts about 1% of such cases off by 0.02 to 0.05 eV, or over 10% of a small value.", "search": "Paths were searched with the potential PET-MAD (PET-MAD-S 1.6, learned from r²SCAN without spin), with D3(BJ) added. From 1 choice of reacting atoms it relaxed 112 poses with the bonds half made, tried to climb from 16 of them to saddles, and drove the bonds from 10 other starts, and found 12 paths, repeats included. 3 of the lowest paths were then tried in DFT. The record gives one that runs downhill from the gas if there is one, and otherwise the lowest, preferring those without side reactions. Each saddle has a negative curvature in DFT, and was followed down on both sides. A lower path, or another reaction altogether, may exist. Any barrier between the gas and the path's start wasn't searched for in DFT. Beside those counts, a second search from 40 new starts, with another learned potential, offered DFT one further path. The path that is given came from it. The lowest product was also sought by a second search, from new starts.", "clusters": "A value “on a cluster” is the slab's in HSE06-D3(BJ), plus the named method's less HSE06-D3(BJ)'s on H13ClGe5, which is cut from each structure around the reacting atoms, with H on its 9 cut bonds. A gas is its own cluster. Those runs are PySCF's, all-electron and scalar-relativistic (X2C), with density fitting and no counterpoise correction. The functionals are in x2c-TZVPPall with added diffuse functions, and the VV10 and rVV10 terms are evaluated on densities that were converged without them. CCSD(T) is on restricted Hartree–Fock orbitals in x2c-TZVPPall, with a frozen core, and without the empty natural orbitals that MP2 and HSE06 hardly fill. MP2 adds those orbitals and the step to x2c-QZVPPall with diffuse functions, without extrapolating. Whatever the cluster leaves out, such as most of a molecule's binding by dispersion, stays the hybrid's. As a test of the cut, the change from r²SCAN+rVV10 to HSE06-D3(BJ) in the barrier differs by 0.00 eV between cluster and slab, or 0% of that value. In six steps of deposition, ωB97M-V's values on a cluster lay a mean 0.07 eV (6%) from its values on the whole slab in our DFT code, mostly binding more, and 0.19 eV (25%) for one adsorption.", "zero_point_terms": "They are harmonic, from the vibrations of 10 atoms at and around the reacting bonds, with all the others held. DFT's are from central differences of 0.03 Å, which soften the turning of an X–H, so that a free H₂'s or HF's reads up to about 200i cm⁻¹. "}, "known_errors": ["Where 17 saddles from the same search were set against experiments, mostly for small molecules on silicon and metals, r²SCAN+rVV10's energy from the gas was off by 0.38 eV on average (70% of their mean size), and too low in 16. Against seven measured activation energies of eliminations from silanes, halodisilanes and germanes in the gas, r²SCAN+rVV10 with zero-point terms was off by 0.18 eV on average (8%), and missed our mark on the changes between like reactions (0.28 eV off, or about 100% of their mean size). On those molecules ωB97M-V (7%) and CCSD(T) (5%) met our marks. The highest step of one atom's removal didn't predict the measured activation energies of eight whole etches of Si and SiO₂, and missed our mark. Three of those, all by halogens or their atoms, had a stage for which no path to a stable product was found, and the other five were off by 0.8 eV on average (about 80%). These checks, and any counts of repeated searches, are from calculations in our DFT code, another code. The quickest 26 of 28 steps that were searched afresh in both codes had the same sort of outcome, though in one a search found only a part of the path. Their r²SCAN+rVV10 barriers and other energies differed by a mean 0.018 eV (under 2%), and by at most 0.05 eV but for two reaction energies (0.13 and 0.28 eV), whose searches probably found different products. The other 2 weren't compared.", "In a random 44 steps with a whole barrier, a harder search from another seed moved that by a mean 0.04 eV (3%), and lowered no highest saddle by over 0.05 eV, but in two it found only a barrier 0.3 or 0.5 eV (5 or 48%) higher. Of eight with a partial or stray path, it lowered one by 1.05 eV (75% of those barriers' mean). Of 11 with no barrier, it gave a saddle in one. ", "Energies are electronic ones, extrapolated to no smearing, with no zero-point, thermal or entropy terms and no spin–orbit coupling. They hold for this slab and coverage, and the slab's size wasn't varied for this case."], "reacting_bonds": {"mechanism_searched": "The reacting Ge atom gains Cl, and the Ge atom from which it parts gains H.", "site_and_mechanism": "directly", "bonds_to_form": ["Ge72–Cl76", "Ge46–H77"], "bonds_to_break": ["Cl76–H77", "Ge72–Ge46"]}, "outcome": "One saddle was found on the path.", "values": [{"quantity": "barrier", "definition": "The energy of the saddle less that of the path's start.", "eV": {"r²SCAN+rVV10": 1.51, "CCSD(T) on a cluster": 1.82, "HSE06-D3(BJ)": 1.61, "rev-vdW-DF2": 1.43, "RPBE": 1.73, "ωB97M-V on a cluster": 1.7}, "agreement": "The slab's 3 methods with dispersion span 0.18 eV, or 12% of r²SCAN+rVV10's value.", "zero_point_term_to_add_eV": {"r²SCAN+rVV10": 0.0}}, {"quantity": "saddle's energy from the gas", "definition": "The energy of the saddle less that of the reactants apart. It's negative where the saddle lies below the gas's level.", "eV": {"r²SCAN+rVV10": 1.38, "CCSD(T) on a cluster": 1.68, "HSE06-D3(BJ)": 1.44, "rev-vdW-DF2": 1.31, "RPBE": 1.8, "ωB97M-V on a cluster": 1.56}, "agreement": "The slab's 3 methods with dispersion agree on the sign, and span 0.13 eV, or 9% of r²SCAN+rVV10's value. RPBE, without dispersion, has the same sign as r²SCAN+rVV10.", "zero_point_term_to_add_eV": {"r²SCAN+rVV10": 0.01}}, {"quantity": "reverse barrier", "definition": "The energy of the saddle less that of the path's end.", "eV": {"r²SCAN+rVV10": 1.65, "CCSD(T) on a cluster": 1.9, "HSE06-D3(BJ)": 1.66, "rev-vdW-DF2": 1.54, "RPBE": 1.91, "ωB97M-V on a cluster": 1.85}, "agreement": "The slab's 3 methods with dispersion span 0.12 eV, or 7% of r²SCAN+rVV10's value.", "zero_point_term_to_add_eV": {"r²SCAN+rVV10": -0.05}}, {"quantity": "largest rise", "definition": "Each method's own largest rise from one state to a later one, between the reactants and the products, among the states that it calculated. In r²SCAN+rVV10 it's from the path's start to the saddle.", "eV": {"r²SCAN+rVV10": 1.51, "CCSD(T) on a cluster": 1.82, "HSE06-D3(BJ)": 1.61, "rev-vdW-DF2": 1.43, "RPBE": 1.8, "ωB97M-V on a cluster": 1.7}, "agreement": "The slab's 3 methods with dispersion span 0.18 eV, or 12% of r²SCAN+rVV10's value.", "zero_point_term_to_add_eV": {"r²SCAN+rVV10": 0.0}}, {"quantity": "adsorption energy", "definition": "The energy of the path's start less that of the reactants apart. It's negative where the gas binds, before it reacts. Only places near the reacting sites were searched.", "eV": {"r²SCAN+rVV10": -0.13, "CCSD(T) on a cluster": -0.14, "HSE06-D3(BJ)": -0.17, "rev-vdW-DF2": -0.12, "RPBE": 0.08, "ωB97M-V on a cluster": -0.14}, "agreement": "The slab's 3 methods with dispersion agree on the sign, and span 0.05 eV, or 38% of r²SCAN+rVV10's value. RPBE, without dispersion, has the opposite sign to r²SCAN+rVV10.", "zero_point_term_to_add_eV": {"r²SCAN+rVV10": 0.0}}, {"quantity": "reaction energy", "definition": "The energy of the products apart less that of the reactants apart. It's negative where the step releases energy. The surface after was relaxed from this path's end, and may not be in its lowest form.", "eV": {"r²SCAN+rVV10": -0.07, "CCSD(T) on a cluster": 0.05, "HSE06-D3(BJ)": 0.08, "rev-vdW-DF2": -0.02, "RPBE": -0.24, "ωB97M-V on a cluster": -0.02}, "agreement": "The slab's 3 methods with dispersion disagree on the sign, and span 0.15 eV. RPBE, without dispersion, has the same sign as r²SCAN+rVV10. CCSD(T) on a cluster has the opposite sign to r²SCAN+rVV10.", "zero_point_term_to_add_eV": {"r²SCAN+rVV10": 0.05}}, {"quantity": "reaction energy before anything leaves", "definition": "The energy of the path's end less that of the reactants apart.", "eV": {"r²SCAN+rVV10": -0.26, "CCSD(T) on a cluster": -0.22, "HSE06-D3(BJ)": -0.22, "rev-vdW-DF2": -0.23, "RPBE": -0.11, "ωB97M-V on a cluster": -0.29}, "agreement": "The slab's 3 methods with dispersion agree on the sign, and span 0.04 eV, or 15% of r²SCAN+rVV10's value. RPBE, without dispersion, has the same sign as r²SCAN+rVV10.", "zero_point_term_to_add_eV": {"r²SCAN+rVV10": 0.06}}, {"quantity": "desorption energy of what leaves", "definition": "The energy of the products apart less that of the path's end. It includes the surface's relaxation afterwards, and no barrier to it was searched for.", "eV": {"r²SCAN+rVV10": 0.2, "CCSD(T) on a cluster": 0.26, "HSE06-D3(BJ)": 0.3, "rev-vdW-DF2": 0.21, "RPBE": -0.13, "ωB97M-V on a cluster": 0.27}, "agreement": "The slab's 3 methods with dispersion agree on the sign, and span 0.10 eV, or 50% of r²SCAN+rVV10's value. RPBE, without dispersion, has the opposite sign to r²SCAN+rVV10.", "zero_point_term_to_add_eV": {"r²SCAN+rVV10": -0.01}}], "rate_constants": {"about": "log₁₀ of rates in s⁻¹ over one saddle at one site, by harmonic transition-state theory. Each takes its method's energies, and r²SCAN+rVV10's quantum vibrations of the atoms that the zero-point terms cover, with those under 50 cm⁻¹ raised to that. The spread is that of the methods with dispersion. It isn't the whole error, since tunnelling, other paths, anharmonic motion and the other atoms' entropy are left out. None is given where a barrier is too low for the theory, or from a molecule that the method binds by under 3kT. They haven't been checked against measurements, and aren't rates of growth or etching.", "tables": [{"of": "From the gas over the saddle. It's for a free site and an ideal gas at 1 Torr, and holds while adsorbed molecules mostly desorb again. None is given where they would mostly fill the site.", "rates": [{"celsius": 25, "log10_per_second": {"r²SCAN+rVV10": -21.0, "CCSD(T) on a cluster": -26.0, "HSE06-D3(BJ)": -22.0, "rev-vdW-DF2": -19.7, "RPBE": -28.1, "ωB97M-V on a cluster": -24.0}, "spread_in_decades": 6.3}, {"celsius": 250, "log10_per_second": {"r²SCAN+rVV10": -11.0, "CCSD(T) on a cluster": -13.9, "HSE06-D3(BJ)": -11.6, "rev-vdW-DF2": -10.3, "RPBE": -15.1, "ωB97M-V on a cluster": -12.7}, "spread_in_decades": 3.6}, {"celsius": 600, "log10_per_second": {"r²SCAN+rVV10": -5.6, "CCSD(T) on a cluster": -7.3, "HSE06-D3(BJ)": -5.9, "rev-vdW-DF2": -5.1, "RPBE": -8.0, "ωB97M-V on a cluster": -6.6}, "spread_in_decades": 2.2}]}, {"of": "From the path's start over the saddle. The molecule can desorb instead, so this doesn't rank gases by how readily they react.", "rates": [{"celsius": 25, "log10_per_second": {"r²SCAN+rVV10": -15.2, "CCSD(T) on a cluster": -20.4, "HSE06-D3(BJ)": -16.8, "rev-vdW-DF2": -13.8, "RPBE": null, "ωB97M-V on a cluster": -18.4}, "spread_in_decades": 6.6}, {"celsius": 250, "log10_per_second": {"r²SCAN+rVV10": null, "CCSD(T) on a cluster": -7.6, "HSE06-D3(BJ)": -5.5, "rev-vdW-DF2": null, "RPBE": null, "ωB97M-V on a cluster": -6.4}}]}, {"of": "Backwards from the path's end over the saddle. The molecule can desorb instead, so this doesn't rank gases by how readily they react.", "rates": [{"celsius": 25, "log10_per_second": {"r²SCAN+rVV10": -14.9, "CCSD(T) on a cluster": -19.1, "HSE06-D3(BJ)": -15.2, "rev-vdW-DF2": -13.1, "RPBE": null, "ωB97M-V on a cluster": -18.3}, "spread_in_decades": 6.0}, {"celsius": 250, "log10_per_second": {"r²SCAN+rVV10": -3.3, "CCSD(T) on a cluster": -5.7, "HSE06-D3(BJ)": -3.5, "rev-vdW-DF2": -2.2, "RPBE": null, "ωB97M-V on a cluster": -5.2}, "spread_in_decades": 3.5}, {"celsius": 600, "log10_per_second": {"r²SCAN+rVV10": null, "CCSD(T) on a cluster": 1.5, "HSE06-D3(BJ)": 2.8, "rev-vdW-DF2": null, "RPBE": null, "ωB97M-V on a cluster": 1.7}}]}]}, "notes": ["A separate search over sites and conformers found no product of this equation alone that lies more than 0.05 eV below this path's."], "states": {"about": "All of these are r²SCAN+rVV10's, unless a key names another method. An atom's number is its place in the cell, and a bonded neighbour is any atom within about 1.3 times the sum of the covalent radii, which at a saddle can be a mere contact. Energies count from the surface before the step, with any arriving gas far away. An imaginary wavenumber is from DFT's curvature along a direction that the optimiser's model gave, so its size is roughly a lower limit. Stiff vibrations are the harmonic ones above 1300 cm⁻¹, of the atoms around the reacting bonds alone. A slab's gap and edges are those of the whole thin slab at its k-points, surface states and underside included, so they aren't the material's own. Those points omit Γ, so they can overstate even the slab's gap, and serve only to compare states. Where a molecule has no bound empty level, its LUMO is a state of its box. The dipole is the whole cell's, and is positive where its positive end is on top. Bader's charges are left out where their basins were doubtful, and on a slab with covalent bonds between like atoms, where their signs can mislead. Hirshfeld's are on another scale, and are usually several times smaller. ", "in_order": [{"state": "the surface before the step", "is": "a minimum", "lengths_Å": {"Ge72–Ge46": 2.42}, "stiff_vibrations_per_cm": [2116, 2137, 2138], "bonded_neighbours_Å": {"Ge46": "Ge72 2.42, Ge40 2.44, Ge39 2.44, Ge37 2.45", "Ge72": "H75 1.53, H73 1.53, H74 1.53, Ge46 2.42"}, "hirshfeld_charges_e": {"Ge46": 0.0, "Ge72": 0.17}, "gap_eV": {"r²SCAN+rVV10": 1.49, "HSE06-D3(BJ)": 1.82}, "band_edges_from_the_vacuum_eV": {"r²SCAN+rVV10": {"highest_filled": -4.68, "lowest_empty": -3.19}, "HSE06-D3(BJ)": {"highest_filled": -4.85, "lowest_empty": -3.04}}, "dipole_e_Å": 0.01}, {"state": "the arriving gas", "is": "a molecule of HCl", "lengths_Å": {"Cl76–H77": 1.28}, "stiff_vibrations_per_cm": [2979], "bonded_neighbours_Å": {"Cl76": "H77 1.28", "H77": "Cl76 1.28"}, "hirshfeld_charges_e": {"Cl76": -0.11, "H77": 0.11}, "homo_lumo_gap_eV": {"r²SCAN+rVV10": 7.79, "HSE06-D3(BJ)": 8.3}}, {"state": "the path's start", "is": "a minimum", "energy_eV": -0.13, "lengths_Å": {"Ge72–Cl76": 4.5, "Ge46–H77": 4.49, "Cl76–H77": 1.28, "Ge72–Ge46": 2.42}, "stiff_vibrations_per_cm": [2110, 2127, 2143, 2935], "bonded_neighbours_Å": {"Ge46": "Ge72 2.42, Ge39 2.44, Ge40 2.44, Ge37 2.44", "Ge72": "H73 1.53, H74 1.53, H75 1.53, Ge46 2.42", "Cl76": "H77 1.28", "H77": "Cl76 1.28"}, "hirshfeld_charges_e": {"Ge46": 0.0, "Ge72": 0.17, "Cl76": -0.08, "H77": 0.09}, "gap_eV": {"r²SCAN+rVV10": 1.49, "HSE06-D3(BJ)": 1.82}, "dipole_e_Å": -0.13}, {"state": "the saddle", "is": "a saddle", "energy_eV": 1.38, "lengths_Å": {"Ge72–Cl76": 2.9, "Ge46–H77": 1.76, "Cl76–H77": 2.05, "Ge72–Ge46": 2.87}, "angles_deg": {"H77–Cl76–Ge72": 34, "Ge46–Ge72–Cl76": 78, "Cl76–H77–Ge46": 145, "Ge72–Ge46–H77": 33}, "imaginary_wavenumber_per_cm": 239, "stiff_vibrations_per_cm": [1511, 2076, 2190, 2226], "bonded_neighbours_Å": {"Ge46": "H77 1.76, Ge39 2.44, Ge40 2.44, Ge37 2.45, Ge72 2.87", "Ge72": "H74 1.51, H75 1.51, H73 1.54, H77 1.68, Ge46 2.87", "Cl76": "none", "H77": "Ge72 1.68, Ge46 1.76"}, "hirshfeld_charges_e": {"Ge46": 0.08, "Ge72": 0.3, "Cl76": -0.34, "H77": -0.04}, "gap_eV": {"r²SCAN+rVV10": 1.47, "HSE06-D3(BJ)": 1.8}, "dipole_e_Å": -0.39}, {"state": "the path's end", "is": "a minimum", "energy_eV": -0.26, "lengths_Å": {"Ge72–Cl76": 2.16, "Ge46–H77": 1.54, "Cl76–H77": 3.08, "Ge72–Ge46": 4.47}, "stiff_vibrations_per_cm": [2051, 2154, 2176, 2180], "bonded_neighbours_Å": {"Ge46": "H77 1.54, Ge39 2.43, Ge40 2.44, Ge37 2.44", "Ge72": "H73 1.52, H75 1.52, H74 1.52, Cl76 2.16", "Cl76": "Ge72 2.16", "H77": "Ge46 1.54"}, "hirshfeld_charges_e": {"Ge46": 0.05, "Ge72": 0.32, "Cl76": -0.14, "H77": -0.07}, "gap_eV": {"r²SCAN+rVV10": 1.49, "HSE06-D3(BJ)": 1.82}, "dipole_e_Å": 0.09}, {"state": "the surface after the step", "is": "a minimum", "lengths_Å": {"Ge46–H77": 1.54}, "stiff_vibrations_per_cm": [2037], "bonded_neighbours_Å": {"Ge46": "H77 1.54, Ge39 2.44, Ge40 2.44, Ge37 2.44", "H77": "Ge46 1.54"}, "hirshfeld_charges_e": {"Ge46": 0.05, "H77": -0.06}, "gap_eV": {"r²SCAN+rVV10": 1.48, "HSE06-D3(BJ)": 1.82}, "band_edges_from_the_vacuum_eV": {"r²SCAN+rVV10": {"highest_filled": -4.69, "lowest_empty": -3.2}, "HSE06-D3(BJ)": {"highest_filled": -4.87, "lowest_empty": -3.06}}, "dipole_e_Å": 0.0}, {"state": "the leaving gas", "is": "a molecule of GeH₃Cl", "lengths_Å": {"Ge72–Cl76": 2.15}, "stiff_vibrations_per_cm": [2160, 2179, 2180], "bonded_neighbours_Å": {"Ge72": "H73 1.52, H74 1.52, H75 1.52, Cl76 2.15", "Cl76": "Ge72 2.15"}, "hirshfeld_charges_e": {"Ge72": 0.33, "Cl76": -0.18}, "homo_lumo_gap_eV": {"r²SCAN+rVV10": 6.63, "HSE06-D3(BJ)": 7.33}}]}, "structures": {"about": "Positions in Å of the reacting groups and the atoms that hold them, with the vacuum along +z. The minima and saddles are r²SCAN+rVV10's. The slab is periodic in its plane, so two bonded atoms may be printed a cell apart.", "the path's start": "Ge37 2.01 8.08 14.05; Ge39 4.00 4.62 14.06; Ge40 6.00 8.08 14.06; Ge46 4.01 6.92 14.87; Ge72 3.97 6.94 17.29; H73 5.19 6.23 17.86; H74 3.95 8.39 17.79; H75 2.70 6.24 17.79; Cl76 0.25 9.09 18.66; H77 1.03 8.66 17.74", "the saddle": "Ge37 1.95 8.11 14.14; Ge39 4.01 4.57 14.06; Ge40 6.05 8.10 14.06; Ge46 4.01 6.92 14.70; Ge72 4.72 6.52 17.45; H73 5.89 5.85 16.71; H74 5.22 7.74 18.19; H75 3.92 5.47 18.19; Cl76 2.20 7.96 17.68; H77 3.59 7.17 16.39", "the path's end": "Ge37 2.00 8.09 14.06; Ge39 4.01 4.62 14.05; Ge40 6.01 8.09 14.08; Ge46 4.00 6.92 14.83; Ge72 5.45 7.94 18.94; H73 6.14 7.62 17.63; H74 6.31 8.78 19.86; H75 4.93 6.68 19.63; Cl76 3.71 9.13 18.45; H77 3.98 6.87 16.38"}, "run_times": ["relaxations with the learned potential PET-MAD and D3(BJ) (75 atoms): 37 s on 8 vCPUs (Intel Xeon).", "search for the step's paths with the learned potential PET-MAD and D3(BJ) (77 atoms): 1,481 s on 16 vCPUs (Intel Xeon).", "starts for a second search with the learned potential PET-MAD and D3(BJ) (77 atoms): 301 s on 8 vCPUs (AMD EPYC).", "searches for saddles and their ends with a learned potential, and not DFT (77 atoms): 84 s on one shared H100.", "single points on a second search's paths with the learned potential PET-MAD and D3(BJ) (77 atoms): 78 s on 4 vCPUs (AMD EPYC).", "search for the lowest product with the learned potential PET-MAD and D3(BJ) (77 atoms): 91 s on 16 vCPUs (AMD EPYC).", "first guesses at the step's saddles with the learned potential PET-MAD and D3(BJ) (77 atoms): 244 s on 16 vCPUs (Intel Xeon).", "relaxations with a learned potential, and not DFT (72 atoms): 11 s on one shared H100.", "checks of the proposed structures with the learned potential PET-MAD and D3(BJ) (77 atoms): 40 s on 8 vCPUs (AMD EPYC).", "single points of a molecule or a capped cluster in HSE06-D3(BJ), ωB97M-V, r²SCAN+rVV10, in a triple-zeta basis, in PySCF, 7 runs (2 to 19 atoms): 6 to 239 s each on 8 vCPUs (AMD EPYC).", "CCSD(T) of a molecule or a capped cluster in a triple-zeta basis, with MP2 in a quadruple-zeta one, in PySCF, 5 runs (14 to 19 atoms): 428 to 3,281 s each on 16 vCPUs (AMD EPYC, Intel Xeon).", "CCSD(T) of a molecule or a capped cluster in a triple-zeta basis, with MP2 in a quadruple-zeta one, in PySCF, 2 runs (2 to 5 atoms): 8 to 24 s each on 8 vCPUs (AMD EPYC)."]}